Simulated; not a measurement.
{"formula": "Ca2Cu[B(OH)4]2(OH)4", "space_group": "P-1", "property": "dielectric response", "method": {"name": "r²SCAN finite displacements for the vibrations and the Born charges, by forces and Berry phases, and HSE06 perturbation theory for the electronic permittivity, at 0 K, in its magnetic order", "program": "dft", "known_error": "In our tests of this method on magnetic insulators in which HSE06 gave a value, most of them with a U, the electronic permittivity was typically 5% from the measured one (12 crystals, whose mean errors reached 10%), and the static one typically 7% (15, many measured at room temperature, whose mean errors reached 21%), but no tested crystal was molecular or hydrogen-bonded."}, "notes": ["Perturbation theory here doesn't take r²SCAN with spin, so the electronic permittivity is HSE06's, on the same structure.", "Harmonic stretches of bonds to H lie several per cent above the real ones.", "The indices and the reflectance, at normal incidence, hold well below the gap and above the vibrations, and the polarisability is by Clausius and Mossotti's relation. A single permittivity is a mean over directions, and the single index and the reflectance follow from the mean electronic permittivity. The principal indices are listed lowest first, and the birefringence is their spread.", "Tensors have x along a and y in the plane of a and b, and a Born tensor is that of the atom at its site's listed position, with a row for each direction of the field. An element's sites are numbered in the structure's order.", "The listed frequencies are harmonic, at Γ and transverse, with each degenerate set given once, and a negative one is imaginary. Stability away from Γ wasn't calculated.", "The remaining notes are on the crystal's structure and ground state.", "A real form can lie above another if it is made at high pressure or temperature. DFT can also misrank two forms, as r²SCAN puts rutile above anatase, and hcp Co above bcc.", "r²SCAN can choose the wrong magnetic order, or give one to a crystal that really has none."], "caution": "The crystal's structure or ground state is in some doubt; see the notes after the results.", "structure": {"cell": {"a": 5.666, "b": 5.692, "c": 8.032, "alpha": 83.28, "beta": 70.84, "gamma": 89.14}, "sites": [["Ca", "2i", 0.2235, 0.4957, 0.7619], ["Cu", "1a", 0, 0, 0], ["H", "2i", 0.0489, 0.0452, 0.6285], ["H", "2i", 0.2029, 0.2277, 0.1759], ["H", "2i", 0.1928, 0.636, 0.3794], ["H", "2i", 0.3021, 0.7091, 0.0417], ["H", "2i", 0.4391, 0.06, 0.8983], ["H", "2i", 0.4819, -0.0044, 0.3835], ["B", "2i", 0.2499, 0.2824, 0.4095], ["O", "2i", 0.1038, 0.2119, 0.5969], ["O", "2i", 0.0948, 0.2432, 0.2981], ["O", "2i", 0.1453, 0.6932, 0.0205], ["O", "2i", 0.3153, 0.1735, 0.9475], ["O", "2i", 0.3246, 0.5328, 0.3954], ["O", "2i", 0.4896, 0.1638, 0.3494]], "relaxed_in": "r²SCAN", "starting_structure": "a measured one from the Crystallography Open Database"}, "values": {"static_permittivity": null, "electronic_permittivity": 2.54, "ionic_permittivity": null, "refractive_index": 1.59, "principal_refractive_indices": [1.565, 1.605, 1.609], "birefringence": 0.044, "reflectance_below_the_gap": 0.052, "electronic_polarisability_Å3_per_formula_unit": 19.6, "static_permittivity_tensor": null, "electronic_permittivity_tensor": [[2.58, 0, -0.02], [0, 2.58, -0.02], [-0.02, -0.02, 2.45]], "born_charges_e": [{"site": "Ca", "mean": 2.35, "tensor": [[2.19, 0.1, -0.13], [0.14, 2.44, -0.01], [-0.06, -0.07, 2.41]]}, {"site": "Cu", "mean": 1.5, "tensor": [[1.91, -0.02, -0.19], [-0.08, 1.79, -0.19], [-0.12, -0.12, 0.81]]}, {"site": "H1", "mean": 0.62, "tensor": [[0.46, 0.25, -0.06], [0.25, 0.94, -0.27], [-0.06, -0.25, 0.45]]}, {"site": "H2", "mean": 0.59, "tensor": [[0.31, -0.01, 0.09], [-0.04, 0.44, 0.27], [-0.02, 0.26, 1.02]]}, {"site": "H3", "mean": 0.58, "tensor": [[0.76, -0.33, 0], [-0.33, 0.58, 0], [-0.06, 0.05, 0.4]]}, {"site": "H4", "mean": 0.38, "tensor": [[0.5, 0.07, 0], [0.01, 0.28, -0.04], [-0.01, -0.02, 0.36]]}, {"site": "H5", "mean": 0.35, "tensor": [[0.42, -0.02, 0.08], [-0.01, 0.27, -0.01], [0.04, 0.02, 0.34]]}, {"site": "H6", "mean": 0.45, "tensor": [[0.42, -0.1, 0.07], [-0.11, 0.37, -0.01], [0.09, -0.01, 0.55]]}, {"site": "B", "mean": 2.27, "tensor": [[2.34, 0.02, -0.01], [0.05, 2.15, 0.1], [0.05, 0.06, 2.31]]}, {"site": "O1", "mean": -1.49, "tensor": [[-1.29, -0.09, 0.19], [-0.02, -1.4, 0.18], [0.17, 0.2, -1.79]]}, {"site": "O2", "mean": -1.5, "tensor": [[-1.52, -0.14, -0.49], [-0.17, -1.38, -0.14], [-0.4, -0.12, -1.62]]}, {"site": "O3", "mean": -1.27, "tensor": [[-1.08, 0.14, 0.09], [0.15, -1.52, -0.04], [0.07, -0.01, -1.21]]}, {"site": "O4", "mean": -1.34, "tensor": [[-1.61, -0.19, -0.03], [-0.13, -1.12, 0.13], [0.03, 0.07, -1.28]]}, {"site": "O5", "mean": -1.41, "tensor": [[-1.34, -0.02, 0.09], [-0.05, -1.76, 0.05], [0.12, 0, -1.13]]}, {"site": "O6", "mean": -1.31, "tensor": [[-1.54, 0.32, 0.2], [0.31, -1.19, -0.12], [0.12, -0.11, -1.21]]}], "infrared_active_frequencies_cm-1": [-297, 99, 129, 147, 161, 162, 212, 215, 237, 240, 260, 301, 336, 343, 406, 441, 443, 486, 513, 549, 558, 566, 604, 750, 763, 781, 786, 878, 924, 943, 956, 988, 1118, 1215, 1272, 1301, 3305, 3395, 3511, 3730, 3766, 3798], "permittivity_that_each_adds": null, "other_optical_frequencies_cm-1": [120, 133, 144, 166, 185, 207, 210, 225, 249, 263, 280, 289, 333, 371, 384, 420, 473, 520, 545, 551, 578, 671, 743, 763, 794, 819, 834, 864, 911, 933, 955, 995, 1060, 1261, 1268, 1317, 3319, 3378, 3493, 3730, 3759, 3782], "highest_polar_longitudinal_frequency_cm-1": 3804}, "measured": ["Measured: refractive index 1.608 (henmilite, at 589 nm, middle principal value).", "Measured: refractive index 1.585 (henmilite, at 589 nm, least principal value)."], "ground_state": {"method": "r²SCAN", "program": "dft", "energy_above_hull_meV_per_atom": 7, "magnetic_order": "antiferromagnetic"}, "notes_on_the_results": {"notes": ["The static permittivity is too unsure to count as a result. A vibration at Γ is imaginary, at 297i cm⁻¹, so in r²SCAN the crystal would distort, unless zero-point motion or heat holds it. The ions' response holds only at a minimum. Moving the atoms along the vibration at 297i cm⁻¹ would lower the space group to P1. From the electrons and the real vibrations alone, the static permittivity would be principal values of 4.96, 5.34 and 6.45, with a mean of 5.58. That leaves out a polar vibration that came out imaginary or at zero, so a real crystal's value may be far higher for a field along that vibration's dipole.", "The lowest optical vibration's kinetic energy is 88% H and 12% O, and the highest one's 94% H.", "By site, the lowest vibration's kinetic energy is 63% H6 and 24% H5.", "The structure's symmetry forbids piezoelectricity.", "For comparison, the crystal was relaxed again and calculated wholly in PBEsol, with a U of 7 eV on Cu. Its volume there is 2.6% smaller. Its gap on the k-mesh is then 2.28 eV. That gives a mean electronic permittivity of 2.88 and no firm static one, with the lowest vibration at 351i cm⁻¹. That relaxation, and any run in PBEsol with phonons or Berry phases, count in this record's times, but not in its values.", "The remaining notes are on the crystal's structure and ground state.", "The crystal lies 7 meV per atom above another structure of this formula, a measured one (COD 1565024) in space group P-1 too but with its atoms arranged differently.", "Without a U, the gap in r²SCAN of a compound with moments on an open d shell can be several times too narrow."]}, "run_times": {"this_property": ["r²SCAN finite-difference Γ-point phonons with their ground state (58 atoms, 36 k-points, spin-polarised): 27 min on 16 vCPUs (AMD EPYC).", "r²SCAN single point with Berry-phase polarisation, 88 runs (58 atoms, 4×4×4 k-mesh, spin-polarised): 18 to 84 s each on 16 vCPUs (AMD EPYC), summing to 88 min.", "HSE06 single point (58 atoms, 12 k-points, spin-polarised): 38 s on 16 vCPUs (AMD EPYC).", "HSE06 DFPT permittivity and Born charges with their ground state (58 atoms, 12 k-points, further k-points of its own for the field's response, spin-polarised): 8.7 min on 32 vCPUs (AMD EPYC).", "PBEsol+U single point, 3 runs (58 atoms, spin-polarised): from 13 s (3×3×3 k-mesh) to 37 s (96 k-points) on 16 vCPUs (AMD EPYC), summing to 64 s.", "PBEsol+U search for the lowest filling of the orbitals (58 atoms, 8 k-points, spin-polarised, light settings): 43 s on 4 vCPUs (AMD EPYC).", "PBEsol+U relaxation (58 atoms, 3×3×3 k-mesh, spin-polarised, 9 steps): 35 s on 16 vCPUs (AMD EPYC).", "PBEsol+U single point with band energies, 2 runs (58 atoms, 96 k-points, spin-polarised): 74 s (bands at 101 k-points) and 82 s (bands at 107 k-points) on 16 vCPUs (AMD EPYC).", "PBEsol+U DFPT Γ-point phonons, permittivity and Born charges with their ground state (58 atoms, 36 k-points, further k-points of its own for the field's response, spin-polarised): 3.3 min on 16 vCPUs (AMD EPYC).", "Together these used 37 vCPU-hours."]}}